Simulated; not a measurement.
{"formula": "CdZn3Se4", "space_group": "P-4m2", "property": "point defect", "of": {"defect": "F on Se's site", "site": ["Se", "2g", 0, 0.5, 0.1432]}, "method": {"name": "r²SCAN+rVV10 supercell at one k-point, searched from several starting structures in PBEsol, corrected for its size, and set against HSE06's band edges", "program": "VASP 6.6.1, with our DFT code for the band edges and the permittivity, and pydefect 0.10.1 for the correction", "known_error": "Twenty donors' levels were 0.15 eV from measured ones on average, but the seven deeper than 0.1 eV were 0.4 off and the worst 1.4; formation energies were 0.5 eV off for Schottky and Frenkel pairs, nearly all in halides, and a like calculation of neutral oxygen vacancies was 0.8 eV off."}, "notes": ["Charges from +1 to −1 were calculated, in a supercell of 64 atoms whose images lie 11.5 Å apart. There, at one mean-value k-point, away from Γ, VASP relaxed eleven defect structures with PBEsol, and then, with r²SCAN+rVV10, the best at each charge that the defect held. A relaxation stops, often at its first step in the second functional, once it is predicted to gain under 4 meV more in the first or 8 meV in the second, and that gain is counted. One that runs out of steps may have up to 50 meV left. The size correction (after Kumagai and Oba) uses a static permittivity of 9.5 to 9.6 by axis. Of two sites it is on the one that is lowest at a charge of +1, by 0.23 eV in PBEsol. Its other charges were started only there, and on another site its levels may differ.", "F₂ is taken as no richer than at 1000 K and 1 bar, and all else is at 0 K.", "Only the nearest neighbours are listed, so longer bonds may be left out.", "The remaining notes are on the crystal's structure and ground state.", "The gap in r²SCAN+rVV10 is typically 20 to 30% too narrow, by our tests."], "structure": {"cell": {"a": 4.051, "c": 11.604}, "sites": [["Cd", "1a", 0, 0, 0], ["Zn", "1d", 0, 0, 0.5], ["Zn", "2f", 0.5, 0.5, 0.2616], ["Se", "2g", 0, 0.5, 0.1432], ["Se", "2g", 0, 0.5, 0.6192]], "relaxed_in": "r²SCAN+rVV10", "starting_structure": "a calculated one from the Alexandria database"}, "values": {"host_band_gap_eV": 2.11, "stable_charges": [1, -1], "further_charges_may_be_stable": true, "transition_levels": [{"charges": "+1/-1", "above_valence_band_eV": 1.34, "below_conduction_band_eV": 0.76}], "formation_energy_with_fermi_level_at_valence_band_top_eV": {"+1": 0.1, "0": 1.52, "-1": 2.79}, "formation_energy_with_fermi_level_in_mid_gap_eV": 1.15, "growth_for_these_energies": {"favours_the_defect": "most", "chemical_potentials_from_elements_at_0_K_eV": {"F": -3.83, "Se": -1.45}, "in_equilibrium_with": ["the phases into which the crystal would decompose, in its place", "elemental Cd", "solid ZnSe from the Materials Project", "solid ZnF₂ from the Materials Project"]}, "capture_of_a_carrier": {"charge_before": -1, "captures": "hole", "zero_phonon_line_eV": 1.27, "relaxation_energy_eV": 0.47, "mean_phonon_energy_meV": 20, "huang_rhys_factor": 23.7, "classical_barrier_to_nonradiative_capture_eV": 0.35, "emission_peak_if_radiative_eV": 0.8, "emission_width_at_300_K_eV": 0.37}}, "ground_state": {"method": "r²SCAN+rVV10", "program": "our DFT code", "energy_above_hull_meV_per_atom": 10, "magnetic_order": "none"}, "notes_on_the_results": {"notes": ["Aligned by the mean electrostatic potential, HSE06's valence-band top lies 0.31 eV below r²SCAN+rVV10's, and its conduction-band bottom 0.26 eV above r²SCAN+rVV10's, whose gap is 1.54 eV with the supercell's settings. Unless it is said below, a deep level stays put while those edges move, so its depth changes by that edge's shift.", "The level (+1/−1) takes more than one electron at once, but there the charge 0 lies 0.08 eV higher, so near that a negative U isn't shown.", "At a charge of +1, it has 2 Zn at 2.03 Å, where Se had 2 Zn at 2.45 Å and 2 Cd at 2.62 Å (of which 2 Cd are now 3.36 to 3.38 Å away), and lies 0.5 Å off the site. At a charge of −1, it has 2 Zn at 2.00 Å, where Se had 2 Zn at 2.45 Å and 2 Cd at 2.62 Å (of which 2 Cd are now 2.95 Å away), and lies 1.2 Å off the site, and 2 Cd atoms have moved 0.7 Å towards the defect's site.", "These energies put the crystal 10 meV per atom above its competing phases of other formulas, which is within the functional's error, so it is taken as level with them, which narrows the chemical potentials' range or fixes them.", "At a charge of −1 the defect can capture a hole from the valence-band top, which frees 1.27 eV. The atoms then move, by 4.6 amu^½ Å in mass-weighted distance, and give 0.47 eV to phonons, so the emission peaks at 0.80 eV. Of that relaxation, 0.07 eV is the correction for the cell's size, mostly for the ions' polarisation beyond it. The motion and its forces are only those within the cell. By the forces that set off that motion, the phonons' mean energy is 20 meV, and so the Huang–Rhys factor is 24. That makes the band 0.23 eV wide at half its height in the cold, and 0.37 eV at 300 K. The two states' parabolas cross 0.35 eV up, which is the classical barrier to capture without light. Any error in HSE06's gap passes into these energies. This capture is at the level (0/−1), 1.27 eV above the valence-band top and 0.84 eV below the conduction-band bottom. That isn't among the levels above, since the state at a charge of 0 misses being stable by 0.08 eV where it comes nearest. In that state, with one unpaired electron and 41% of the atoms' spin on two Cd, it has 2 Zn at 2.06 Å and 2 Cd at 2.80 Å, where Se had 2 Zn at 2.45 Å and 2 Cd at 2.62 Å, and lies 0.7 Å off the site. Stiff modes rule the phonons' mean energy, so the Huang–Rhys factor is a lower bound. In our tests in GaN, this method's emission peaks were 0.15 to 0.9 eV too low."]}, "run_times": {"this_property": ["Our DFT code, r²SCAN single point, 2 runs (8 atoms): 9 s (50 k-points) and 14 s (196 k-points) on 4 vCPUs (AMD EPYC).", "Our DFT code, r²SCAN single point with band energies, 3 runs (8 atoms): from 7 s (50 k-points, bands at 3 k-points) to 16 s (50 k-points, bands at 58 k-points) on 4 vCPUs (AMD EPYC), summing to 33 s.", "Our DFT code, HSE06 single point (8 atoms, 50 k-points): 25 s on 16 vCPUs (AMD EPYC).", "Our DFT code, r²SCAN DFPT Γ-point phonons, permittivity and Born charges with their ground state (8 atoms, 100 k-points, 324-point k-mesh for the density and further k-points of its own for the field's response): 54 s on 16 vCPUs (AMD EPYC).", "pydefect, finite-size charge corrections, 11 runs: 2 to 3 s each on 4 vCPUs (AMD EPYC), summing to 29 s.", "Its runs, timed or not, include those on the perfect crystal, and any on an element, but not those behind its hull of competing phases."]}}